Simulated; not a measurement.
{"material": "amorphous Ta₇₂Mg₂₈ oxide", "family": "amorphous high-κ oxides", "design": {"base": "Ta", "second": "Mg", "second_percent": 28, "third": null, "third_percent": 0, "fourth": null, "fourth_percent": 0, "nitrogen": 0}, "nominal_atomic_percent": {"Mg": 9.09, "O": 67.53, "Ta": 23.38}, "method": "One cell of this glass, which learned potentials quenched from the melt and DFT then relaxed. One cell's values scatter about the glass's. Springs kept the hot anions from pairing. So fast a quench leaves more disorder than a real glass has, and the composition may really crystallise or unmix. VASP then calculated the cells in r²SCAN+rVV10 at one k-point, without spin. A cell counts as relaxed if no force is over 0.15 eV/Å. A learned potential proposes how the ions follow a strain or a field, and directions in which it slides are pinned. That can leave one cell's modulus a fifth too high. The moduli are Voigt's averages, an upper bound. Neighbours are counted within 1.32 times the cation's usual distance to its three nearest anions, and their means are over the cations. The mean bond length averages each kind of bond's median. The formation energy is from the elements' crystals and molecules, whose runs had their own cutoff and k-meshes, with no correction. The electrons' responses are plain r²SCAN's. The spectrum is of independent electrons on a finer mesh, with the empty bands raised by HSE06's shift. Tauc's line is fitted where α is 30,000 to 200,000 per cm, and no gap is given where it ends well below the cells' lowest transitions. The index is at 633 nm, from ε∞ in a finite field, with that spectrum's dispersion.", "check_against_measurements": {"summary": "Against measurements on dense films and bulk glasses of oxides and oxynitrides, this method's mean error, and its root-mean-square error in a change, were: density 1% low and 5% (45 cases); Young's modulus 18% low and 21% (29 cases); index 1% high and 3% (34 cases); dielectric constant κ 3% low and 37% (76 cases); Tauc gap 13% low and 23% (31 cases, and 1 with no value). Over amorphous materials of all sorts, they were 1% high and 2% for 50 bond lengths, and 1% high and 13% for 53 coordination numbers. No formation energy or thermal conductivity was compared.", "properties": {"density": {"bar": "met", "least_change_taken_as_resolved": "12%"}, "Young's modulus": {"bar": "missed, with an error in a change of 21% (23% among films), against a bar of 11% and 64% for predicting no change", "least_change_taken_as_resolved": "26%"}, "refractive index": {"bar": "missed, with an error in a change of 4.1% among films, against a bar of 3.5% and 19% for predicting no change", "least_change_taken_as_resolved": "7%"}, "dielectric constant κ": {"bar": "missed, with an error in a change of 37% (45% among films), against a bar of 15% and 90% for predicting no change", "least_change_taken_as_resolved": "57%"}, "Tauc gap": {"bar": "missed, with an error in a change of 23%, against a bar of 9% and 39% for predicting no change", "least_change_taken_as_resolved": "26%"}, "mean bond length": {"bar": "missed, with an error in a change of 2.7% among films, against a bar of 2% and 22% for predicting no change", "least_change_taken_as_resolved": "4%"}, "mean coordination number": {"bar": "missed, with an error in a change of 13% (15% among films), against a bar of 10% and 69% for predicting no change", "least_change_taken_as_resolved": "17%"}}}, "atoms_in_the_cell": {"Mg": 10, "O": 70, "Ta": 24}, "density_g_per_cm3": 7.327, "youngs_modulus_gpa": 131.651, "mean_coordination": 5.706, "mean_bond_length_angstrom": 2.003, "formation_energy_ev_per_atom": -3.046, "static_dielectric_constant": 20.791, "refractive_index": 2.093, "tauc_gap_ev": 4.632, "bulk_modulus_gpa": 106.068, "shear_modulus_gpa": 50.904, "electronic_dielectric_constant": 4.206, "hse06_gap_between_levels_at_gamma_ev": 4.265, "failures": [], "structure_from_the_learned_potential": {"cubic_cell_side_angstrom": 11.018, "positions_angstrom": {"Mg": [[10.939, 3.301, 6.271], [2.767, 5.656, 10.568], [1.803, 1.201, 6.665], [7.109, 3.878, 1.812], [2.769, 1.15, 3.99], [6.878, 7.695, 6.07], [7.08, 9.925, 4.119], [8.558, 9.967, 6.733], [4.333, 2.954, 8.756], [1.652, 8.157, 2.715]], "O": [[10.43, 7.087, 7.509], [1.848, 3.119, 6.072], [5.107, 10.06, 4.082], [3.423, 7.515, 9.921], [1.082, 6.575, 9.685], [4.022, 8.972, 6.311], [9.294, 7.127, 2.138], [4.455, 7.113, 3.788], [4.143, 1.923, 10.524], [5.529, 4.484, 4.448], [10.478, 9.462, 5.826], [10.984, 1.596, 7.368], [5.209, 6.594, 6.298], [6.9, 7.37, 10.337], [5.819, 8.564, 1.719], [0.463, 4.59, 7.718], [6.139, 4.956, 8.232], [4.325, 3.939, 6.738], [7.407, 3.38, 6.541], [6.661, 9.643, 6.136], [2.34, 2.716, 2.958], [8.676, 10.924, 4.851], [2.909, 5.083, 3.68], [8.669, 2.638, 1.403], [8.71, 4.709, 3.118], [11.005, 3.274, 1.771], [2.85, 10.164, 9.812], [1.526, 8.574, 7.711], [8.479, 0.924, 7.269], [0.909, 8.613, 0.355], [9.792, 0.935, 10.818], [3.073, 9.382, 2.274], [7.109, 1.165, 0.027], [9.85, 0.897, 2.735], [7.108, 10.865, 2.371], [7.836, 8.103, 4.25], [3.414, 0.595, 5.716], [2.418, 6.223, 6.449], [7.904, 8.025, 7.703], [4.984, 3.632, 1.921], [8.748, 5.177, 8.548], [3.034, 4.466, 8.983], [8.942, 9.713, 0.723], [0.971, 0.47, 4.607], [10.35, 6.834, 4.883], [2.756, 1.72, 8.329], [1.054, 6.317, 2.158], [7.082, 4.422, 10.906], [9.303, 10.033, 8.665], [2.422, 4.146, 0.911], [9.601, 7.587, 10.267], [7.611, 5.86, 5.492], [6.194, 2.353, 8.988], [10.284, 4.761, 10.596], [1.849, 8.043, 4.773], [6.552, 5.883, 2.271], [6.827, 10.011, 9.558], [4.144, 1.02, 2.491], [0.564, 10.952, 9.191], [2.037, 1.198, 0.738], [0.098, 4.158, 4.054], [4.955, 10.631, 0.329], [5.028, 0.137, 8.073], [6.123, 1.1, 5.514], [9.757, 2.359, 5.102], [4.26, 6.157, 1.037], [9.012, 2.674, 9.317], [7.741, 2.465, 3.759], [0.674, 2.444, 9.972], [10.879, 9.265, 2.822]], "Ta": [[3.382, 2.432, 1.337], [10.535, 5.745, 8.889], [4.655, 5.221, 2.994], [9.896, 0.903, 8.713], [6.106, 4.809, 6.303], [9.618, 3.041, 3.284], [10.47, 10.64, 4.067], [10.128, 8.305, 0.956], [10.264, 2.943, 11.005], [0.469, 7.952, 6.229], [4.691, 10.169, 2.237], [7.851, 1.786, 5.584], [4.991, 10.708, 6.247], [8.784, 6.524, 3.977], [2.048, 0.889, 9.853], [5.93, 6.986, 0.87], [3.643, 7.423, 5.437], [2.532, 4.468, 7.171], [1.951, 8.477, 9.64], [5.699, 0.524, 9.914], [1.368, 4.549, 2.637], [7.404, 3.897, 9.207], [8.386, 0.581, 1.255], [8.089, 8.634, 9.38]]}}, "structure_relaxed_by_dft": {"cubic_cell_side_angstrom": 10.895, "positions_angstrom": {"Mg": [[0.008, 3.377, 5.939], [3.064, 5.738, 10.424], [1.621, 1.014, 6.766], [6.997, 3.676, 1.94], [2.632, 1.646, 4.29], [6.828, 7.575, 6.089], [6.917, 9.819, 4.133], [8.433, 9.867, 6.69], [4.48, 3.056, 8.759], [1.692, 7.782, 2.825]], "O": [[10.305, 6.802, 7.335], [1.899, 2.886, 5.812], [4.941, 9.932, 4.076], [3.449, 7.578, 9.779], [1.164, 6.506, 9.542], [3.956, 8.832, 6.459], [8.457, 7.054, 1.821], [4.513, 7.036, 3.983], [4.025, 1.942, 10.42], [5.033, 4.435, 4.525], [10.272, 9.344, 5.745], [10.739, 1.782, 7.119], [5.225, 6.474, 6.462], [6.909, 7.405, 10.226], [5.814, 8.408, 1.796], [0.538, 4.412, 7.652], [5.994, 4.805, 8.28], [4.363, 3.583, 6.773], [7.325, 3.354, 6.476], [6.542, 9.53, 6.127], [2.481, 3.156, 3.012], [8.538, 10.837, 4.786], [2.623, 5.814, 3.05], [8.622, 2.536, 1.323], [8.767, 4.657, 2.88], [0.094, 3.107, 1.737], [2.844, 10.191, 9.695], [1.474, 8.37, 7.521], [8.333, 0.926, 7.203], [0.804, 8.632, 0.14], [9.79, 0.807, 10.634], [3.003, 9.009, 2.139], [7.028, 1.163, 0.182], [9.728, 0.813, 2.631], [7.118, 10.617, 2.38], [7.688, 8.05, 4.251], [3.232, 0.501, 5.755], [2.568, 5.785, 6.33], [7.947, 7.988, 7.627], [4.95, 3.56, 1.904], [8.649, 5.162, 8.541], [3.174, 4.52, 8.931], [8.895, 9.415, 0.552], [0.904, 0.471, 4.445], [10.104, 6.749, 4.666], [2.693, 2.071, 8.176], [0.381, 6.438, 1.838], [7.058, 4.671, 0.132], [9.394, 9.939, 8.539], [2.36, 4.249, 0.808], [9.597, 7.313, 10.096], [7.442, 5.687, 5.339], [6.235, 2.351, 9.097], [10.258, 4.643, 10.54], [1.834, 7.835, 4.808], [6.478, 5.695, 2.722], [6.899, 9.999, 9.436], [3.826, 0.968, 2.556], [0.809, 0.074, 8.611], [1.887, 1.368, 0.708], [0.174, 4.144, 3.935], [4.909, 10.55, 0.415], [4.937, 0.253, 8.029], [5.989, 1.095, 5.41], [9.61, 2.355, 4.977], [4.651, 6.085, 1.021], [8.861, 2.658, 9.303], [7.588, 2.522, 3.646], [0.561, 2.335, 9.627], [10.671, 8.996, 2.762]], "Ta": [[3.365, 2.416, 1.406], [10.519, 5.642, 8.858], [4.545, 5.263, 2.904], [9.862, 0.971, 8.528], [5.903, 4.639, 6.286], [9.533, 2.964, 3.17], [10.315, 10.444, 3.989], [10.132, 7.933, 0.984], [10.148, 2.807, 10.891], [0.335, 7.776, 6.057], [4.548, 9.924, 2.227], [7.726, 1.769, 5.494], [4.856, 10.575, 6.216], [8.43, 6.394, 3.852], [2.125, 1.063, 9.712], [6.447, 6.864, 1.051], [3.625, 7.245, 5.592], [2.492, 4.085, 7.219], [1.955, 8.486, 9.427], [5.706, 0.519, 9.836], [1.23, 4.671, 2.376], [7.357, 4.002, 9.31], [8.362, 0.352, 1.185], [8.192, 8.577, 9.327]]}}, "run_times": ["melt and quench on the learned potential PET-MAD-S 1.6 (with VASP's single points, to correct its pressure), 6 runs (102 to 104 atoms): 7,402 to 7,946 s each on 4 vCPUs (AMD EPYC).", "r²SCAN+rVV10 relaxation in VASP, 6 runs (102 to 104 atoms): 411 to 903 s each on 16 vCPUs (AMD EPYC, Intel Xeon).", "r²SCAN response to a field in VASP, 4 runs (102 to 104 atoms): 1,175 to 3,326 s each on 16 vCPUs (AMD EPYC, Intel Xeon).", "r²SCAN+rVV10 force constants in VASP, 4 runs (102 to 104 atoms): 672 to 995 s each on 16 vCPUs (AMD EPYC).", "r²SCAN+rVV10 elastic constants in VASP, 6 runs (102 to 104 atoms): 955 to 1,471 s each on 16 vCPUs (AMD EPYC, Intel Xeon).", "HSE06 levels in VASP, 4 runs (102 to 104 atoms): 245 to 335 s each on 16 vCPUs (AMD EPYC).", "r²SCAN optical spectrum in VASP, 4 runs (102 to 104 atoms): 562 to 1,541 s each on 16 vCPUs (AMD EPYC, Intel Xeon)."]}